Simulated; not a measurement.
{"formula": "Na2CoFeF8", "space_group": "Cmmm", "property": "Bader charges", "method": {"name": "r²SCAN+U (U = 2.3 eV on Co and 2.5 eV on Fe), with Bader's analysis of the density", "program": "our DFT code", "known_error": "In our tests on over 100 crystals, our DFT code's and VASP's mean charges of an element differed by 0.01 e in the median, and by about 0.3 e at most, in perchlorates, where our DFT code's match a calculation with all the electrons."}, "notes": ["Sites are numbered by element in the order of the structure's list, and are given only where an element's atoms differ by 0.05 e or more.", "A Bader charge is not an oxidation state: in a salt it's usually smaller, and in an alloy it also counts how the atoms share the space.", "Our own script averages the atoms' charges, and gives any maximum of the density on a bond between two like atoms of a non-metal or metalloid to those atoms.", "The remaining notes are on the crystal's structure and ground state.", "In our tests on five chlorides and bromides, the gap in r²SCAN with a U was up to 1.5 eV too narrow. We have tested no fluoride, whose gap may be several eV too narrow.", "r²SCAN+U can choose the wrong magnetic order, or give one to a crystal that really has none."], "caution": "The crystal's structure or ground state is in some doubt; see the notes after the results.", "values": {"mean_charges_e": {"Na": 0.91, "Co": 1.99, "Fe": 2.14, "F": -0.74}, "charges_of_unlike_sites_e": {"F1": -0.71, "F2": -0.77, "F3": -0.75}, "mean_basin_volumes_Å3": {"Na": 7.8, "Co": 7.7, "Fe": 7.6, "F": 15.2}}, "structure": {"cell": {"a": 6.854, "b": 7.104, "c": 6.257}, "sites": [["Na", "4k", 0, 0, 0.2504], ["Co", "2b", 0.5, 0, 0], ["Fe", "2c", 0.5, 0, 0.5], ["F", "4g", 0.2354, 0, 0], ["F", "4h", 0.227, 0, 0.5], ["F", "8n", 0, 0.3234, 0.25]], "relaxed_in": "r²SCAN+U (U = 2.3 eV on Co and 2.5 eV on Fe)", "starting_structure": "a calculated one from the Alexandria database"}, "ground_state": {"method": "r²SCAN+U", "program": "our DFT code", "energy_above_hull_meV_per_atom": 24, "magnetic_order": "ferrimagnetic", "kind_of_order_is_decided_in_this_method": false}, "notes_on_the_results": {"notes": ["The remaining notes are on the crystal's structure and ground state.", "The magnetic order is undecided, since the lowest states are too close to rank with confidence.", "The gap depends on the order: in r²SCAN+U and on the same k-points, another state, with opposed spins and no net moment, has a gap that is 0.09 eV wider."]}, "run_times": {"this_property": ["Our DFT code, r²SCAN+U single point with Bader charges (12 atoms, 256 k-points, spin-polarised): 75 s on 4 vCPUs (Intel Xeon)."]}}